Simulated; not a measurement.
{"formula": "KNiBr3", "space_group": "Pnma", "property": "magnetic ordering temperature, exchange couplings and magnons", "method": {"name": "r²SCAN+U+rVV10 (U = 2.4 eV on Ni) fit to collinear orders' energies, with a classical Monte Carlo", "program": "The DFT code and UppASD 6.0.2", "known_error": "On oxides and fluorides with a U it was mostly too low, and came within a quarter of the measured ordering temperature for 7 of 9 in our first test but only 1 of 11 in a second, where it gave 0.1 to 2 times the measured one, and it was far too high for a ferromagnetic iodide."}, "notes": ["The couplings are from the energies of collinear orders, with the relaxed crystal held. 10 runs were made, in cells of up to 40 atoms. The k-meshes have 10 to 20 points.", "The Curie–Weiss temperature is much rougher than an ordering temperature, and can have the wrong sign where couplings compete.", "With the same couplings, quantum spins S would have mean-field and Curie–Weiss temperatures (S + 1)/S times as large as these classical ones.", "With a U the couplings and magnons may still be too strong. Classical spins order too low, which can hide that in the temperature.", "The remaining notes are on the crystal's structure and ground state.", "In our tests on five chlorides and bromides, the gap in r²SCAN with a U was up to 1.5 eV too narrow.", "r²SCAN+U+rVV10 can choose the wrong magnetic order, or give one to a crystal that really has none."], "caution": "Some of these results are doubtful; see the notes after them.", "values": {"neel_temperature_K": null}, "structure": {"cell": {"a": 9.067, "b": 3.865, "c": 14.814}, "sites": [["K", "4c", 0.0629, 0.25, 0.1733], ["Ni", "4c", 0.3427, 0.25, 0.9468], ["Br", "4c", 0.2252, 0.25, 0.7949], ["Br", "4c", 0.3237, 0.25, 0.5032], ["Br", "4c", 0.4775, 0.25, 0.0994]], "relaxed_in": "r²SCAN+U+rVV10 (U = 2.4 eV on Ni)", "starting_structure": "a guess, made by putting other elements into another crystal's structure, and relaxing or resizing it with learned potentials"}, "ground_state": {"method": "r²SCAN+U+rVV10", "program": "dft", "energy_above_hull_meV_per_atom": 4, "magnetic_order": "antiferromagnetic"}, "notes_on_the_results": {"notes": ["The fit is too poor for any of the figures below to be given as a value. Such a misfit comes from couplings of more than two spins, from orbitals that are filled differently in different orders, or from longer couplings than could be fitted.", "They are fitted to E = −Σ J e·e over pairs of unit vectors, so a positive J favours parallel spins. There are 4 couplings, out to 7.4 Å, which take in those of longer bonds. Of the couplings, 2 are too small to tell from none, and taken as none. The fit has no separate term for one bond within that reach, at 6.65 Å, so its coupling is either missing or taken in by others. The fit misses the energies by 0.99 meV per spin, where those energies span 8.4 meV per spin. The spins are Ni 2.0 μB, by the orders' net moments.", "The chief couplings in meV, each with the first atom's number of such neighbours: Ni–Ni +1.85 (2 at 3.79 Å), +2.39 (2 at 3.87 Å).", "All of one atom's couplings add up to: Ni +8.50 meV.", "In the model this order is stable against every small turn, so no spiral, canting or other order lies lower.", "In a classical Monte Carlo (UppASD) it orders at 0.81 K, against 33 K in mean field. Its couplings of over a twentieth of the strongest join the spins only into chains. The Monte Carlo's figure then rests on what little holds the order together, and on the shape of the sample that was simulated, so it isn't given as a value. Whether and where the real crystal orders would also depend on quantum fluctuations and on the anisotropy, which is left out. The Curie–Weiss temperature is +33 K for these classical spins.", "Magnons, by UppASD's linear spin-wave theory without anisotropy: their band is 14 meV wide, and a softer mode lies below the long waves, so no speed is given for them."]}, "run_times": {"this_property": ["r²SCAN+U+rVV10 single point, 7 runs (spin-polarised): from 15 s (20 atoms, 20 k-points) to 33 s (40 atoms, 12 k-points) on 16 vCPUs (Intel Xeon), summing to 3.0 min.", "r²SCAN+U+rVV10 single point, 3 runs (20 atoms, 20 k-points, spin-polarised): 34 to 48 s each on 4 vCPUs (Intel Xeon), summing to 2.1 min.", "UppASD, classical Heisenberg Monte Carlo temperature scan with the model's ground state and spin waves (8 spins and 16 couplings per cell, supercells of some thousands of spins): 35 s on 16 vCPUs (AMD EPYC).", "Together these used 65 vCPU-minutes."]}}